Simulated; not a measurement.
{"formula": "HoHg2", "space_group": "P6/mmm", "property": "relaxed structure and formation energy", "method": {"name": "r²SCAN", "program": "our DFT code", "known_error": "On compounds of trivalent lanthanides with 4f in the core in our tests, it missed measured volumes by 1.5% and five formation enthalpies by 0.1 eV per atom on average. Its competing phases and elements may have used one too. Put on one zero, their energies agreed within 0.13 meV per atom in nine of ten, but about one magnetic run in fifty ended in another state."}, "notes": ["A learned potential took the relaxation's first steps, and DFT finished it. No distortion of lower symmetry was looked for, except any that an order of spins or orbitals brings, so the crystal may be unstable against one.", "The values with spin–orbit coupling rest on a further run, with no atom moved and the spins started along c. All the others leave it out. In our tests on six compounds, our DFT code and VASP differed by 0.01 eV per atom on average in the coupling's effect on the formation energy. The coupling's change in the states at the Fermi level is from a coarse mesh of k-points, which in our tests left it up to 0.06 per eV per atom off.", "The hull is built from a list of measured and predicted phases of these elements, in the same method. Most of those were relaxed by a learned potential and then loosely by DFT, which in a few left the potential's cell as it was.", "The states at the Fermi level are averaged over about 0.1 eV.", "Ho is calculated as trivalent, with its 4f electrons held in the core, so their moment and levels are left out. Its PAW file is pslibrary's, regenerated with an added f projector that was set by agreement with VASP.", "Holding 4f in the core leaves false steps in formation energy from one lanthanide to the next. The energy above the hull mostly cancels these steps. A frozen 4f shell overstates the lanthanides' contraction. In our r²SCAN tests against measured cells, insulators' volumes were typically 2% too large with Pr or Nd and 1 to 2% too small with Dy to Tm, against 0.5% too large with Y, La or Lu.", "Its values with spin–orbit coupling are our DFT code's without it, plus the changes that VASP finds in r²SCAN, since our DFT code can't add it with our PAW files that hold 4f electrons in the core."], "caution": "Some of these results are doubtful; see the notes after them.", "structure": {"cell": {"a": 4.852, "c": 3.437}, "sites": [["Ho", "1a", 0, 0, 0], ["Hg", "2d", "1/3", "2/3", 0.5]], "relaxed_in": "r²SCAN", "before_relaxation": {"source": "a measured one from the Crystallography Open Database", "space_group": "P6/mmm", "cell": {"a": 4.803, "c": 3.464}, "sites": [["Ho", "1a", 0, 0, 0], ["Hg", "2d", "1/3", "2/3", 0.5]]}}, "values": {"formation_energy_eV_per_atom": -0.478, "energy_above_hull_meV_per_atom": 17, "band_gap_eV": 0.0, "states_at_fermi_level_per_eV_per_atom": 0.5, "unenhanced_sommerfeld_coefficient_mJ_per_K2_per_mol_of_atoms": 1.19, "density_g_per_cm3": 13.42, "volume_Å3_per_atom": 23.36, "magnetic_order_without_4f_moments": "ferromagnetic", "kind_of_order_is_decided_in_this_method": true, "net_moment_without_4f_moments_μB_per_formula_unit": 0.2, "formation_energy_with_spin_orbit_eV_per_atom": -0.508, "band_gap_with_spin_orbit_eV": 0.0, "states_at_fermi_level_with_spin_orbit_per_eV_per_atom": 0.51, "dimensions_of_bonding": 3, "is_polar": false, "nearest_neighbours_Å": {"Hg–Hg": 2.8, "Ho–Hg": 3.29}, "neighbours": {"Ho": "12 Hg at 3.29 Å and 2 Ho at 3.44 Å", "Hg": "5 Hg (3 at 2.80 and 2 at 3.44 Å) and 6 Ho at 3.29 Å"}, "lowest_mixture_of_other_formulas": [{"formula": "Ho3Hg5", "space_group": "Cmcm", "share_of_atoms": 0.667, "formation_energy_eV_per_atom": -0.535, "structure_is_from": "OQMD"}, {"formula": "HoHg3", "space_group": "P6_3/mmc", "share_of_atoms": 0.333, "formation_energy_eV_per_atom": -0.414, "structure_is_from": "the Materials Project"}], "energy_above_that_mixture_meV_per_atom": 17}, "measured": ["Measured at an unlisted temperature: a = 4.803 Å and c = 3.464 Å (Monatshefte für Chemie 95, 1667, 1964; COD 1522016). The relaxed volume is 1.3% larger.", "Measured: volume 23.07 Å³/atom (diffraction)."], "notes_on_the_results": {"notes": ["Its only moments lie outside the 4f shells of Ho. The real crystal's order would be set by the 4f moments, which are left out.", "The formation energy is relative to hcp Ho (taken without spin, though weak 5d moments would lower it by about 20 meV per atom) and solid Hg.", "Learned potentials relaxed some other structures of this formula and put them higher, and DFT didn't calculate them, so one may still be lower. Of those with another symmetry than this one, the nearest are in space groups P-62c and P6_3/mmc, and are estimated to lie about 10 and 10 meV per atom higher.", "The relaxed crystal is itself among the listed phases, one from the Materials Project, and the Materials Project or the COD lists a sample in its space group.", "DFT often gives a metal weak moments, outside its 4f shells, that the real one lacks, so this one's may not be real."]}, "run_times": {"relaxation_and_ground_state": ["Our DFT code, r²SCAN single point, 8 runs: from 6 s (3 atoms, 704 k-points, light settings) to 20 s (6 atoms, 352 k-points, spin-polarised, light settings) on 4 vCPUs (AMD EPYC), summing to 84 s.", "Our DFT code, r²SCAN relaxation (3 atoms, 704 k-points, spin-polarised, 5 steps): 16 s on 4 vCPUs (AMD EPYC).", "Our DFT code, r²SCAN relaxation, 2 runs (3 atoms, 3,724 k-points): 12 s (6 steps) and 16 s (spin-polarised, 5 steps) on 16 vCPUs (AMD EPYC).", "Our DFT code, r²SCAN single point with band energies (3 atoms, 3,724 k-points, bands at 258 k-points, spin-polarised): 26 s on 4 vCPUs (AMD EPYC)."]}}